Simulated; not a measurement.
{"material": "amorphous SiO₂/largely crystalline HfO₂ with an oxide layer of 75% Al and 25% Ce", "family": "dipole layers between amorphous silica and largely crystalline hafnia", "design": {"dopant": "Al", "codopant": "Ce", "share": 25}, "added_cations_1e14_per_cm2": {"Al": 5.44, "Ce": 1.81}, "method": "Learned potentials made this structure. NEP89 quenched the two films, and PET-MAD relaxed them, and then, with every mass set to 25 u, melted the middle of the stack at 5000 K, held it at 3200 K for 4.5 ps, cooled it to 1400 K in 9 ps and then to 100 K, and relaxed it. r²SCAN at 500 eV (PAW, Γ point, dipole correction) then relaxed it for up to 12 steps, towards 0.12 eV/Å. Atoms tagged 0 stayed where the potentials put them, and those tagged 2 moved as one body. The undoped stacks' and crystalline oxides' values were calculated beforehand in the DFT code, with the same PAW files. A threshold shift is the vacuum step of a blank, which is the same stack with a layer of HfO₂, less this stack's.", "check_against_measurements": "This method missed its check: for six elements, differences between mean shifts were 0.32 V off, where 0.25 was allowed and predicting no change gives 0.44. That supports a large change's direction, and not its size. The other quantities are unchecked. Measured with Al alone, in other stacks: +40 mV for each 10¹⁴/cm² (Suarez-Segovia et al., IEEE Electron Device Letters), and +0.12 V for 0.56 nm of its oxide (Zheng et al., IEEE Transactions on Electron Devices, 2022). No measured shift was compared for Ce.", "limits": "There is no silicon channel, gate metal or fixed charge, and the layer was put at the interface by hand. The potentials have no explicit long-range electrostatics. PET-MAD's energies favour large dipoles more than r²SCAN's do, so it probably exaggerates differences between layers. The slab's free faces can set its gap. The melt's height is fixed by an assumed volume for each oxide, which the added thickness mostly repeats.", "note": "This is one small glass. Its step scatters from glass to glass by 0.6 to 1.2 V, depending on the layer, so only the mean of many is a prediction. A state's shares are as the DFT code divides it among the atoms, and another division would give other shares.", "zero_of_the_shifts": "The blank only adds HfO₂ to HfO₂, which should shift nothing, yet its vacuum step lies 0.26 ± 0.05 V from that of the stack with no layer, for an unknown cause. So the zero of these shifts is unsure by about that much, and those from the blank were mostly more negative than the measured ones. This layer's mean shift is negative from the blank and positive from the stack with no layer, so the calculation doesn't show which way it moves a threshold.", "threshold_shift_of_all_cells_V": {"mean": -0.021, "standard_error": 0.073, "cells": 122, "mean_from_the_stack_with_no_layer": 0.248}, "r2SCAN": {"vacuum_step_hafnia_less_silica_eV": -1.596, "slab_gap_eV": 1.343, "highest_filled_state_shares": {"O": 0.95, "Si": 0.0, "Hf": 0.04, "Al": 0.0, "Ce": 0.0}, "lowest_empty_state_shares": {"O": 0.05, "Si": 0.0, "Hf": 0.0, "Al": 0.0, "Ce": 0.95}, "threshold_shift_V": 0.63, "largest_force_left_eV_per_angstrom": 0.138, "dopants": {"Al": {"effective_coordination_number": 4.25, "oxygen_bond_angstrom": 1.802, "share_of_its_oxygens_on_Si": 0.6, "share_of_its_oxygens_on_Hf": 0.48}, "Ce": {"effective_coordination_number": 5.17, "oxygen_bond_angstrom": 2.258, "share_of_its_oxygens_on_Si": 0.46, "share_of_its_oxygens_on_Hf": 0.54}}, "Si_O_Si_bridges": 39, "oxygens_on_one_Si": 18, "O_O_bonds": 0}, "HSE06_on_that_structure": {"vacuum_step_hafnia_less_silica_eV": -1.677, "slab_gap_eV": 2.778}, "structure_from_the_learned_potentials": {"cell_angstrom": [10.5, 10.5, 29.0], "elements": "O Si Si Si O O O Si O O O O O O O Si O O Si Si O O Si O O Si O O Si O Si O Si O Si O O O Si O O O O O Si Si O O O Si O O O O Si O O Si O O O O O Si O Si O Si Si Si O O O O Hf O O O Hf Hf O Hf O Hf Hf O O Hf O O O O Hf O O O O Hf Hf O O O Hf O O Hf O O O O Hf O Hf Hf O O Hf Hf Hf O O O O O O O O O Hf O O Hf Hf Hf Hf O O O O Hf O O O O O O O O O Al O O O O Al Al O O Ce Al O Ce O Al Al", "tags": "000101011001010100111011011100010111100000010000100101010111101011000101121212111112222212121112122222221121222112121211212212111121221211222111111111111111111111111", "positions_angstrom": [[7.743, 0.365, 5.791], [9.655, 6.299, 8.41], [7.18, 1.645, 6.666], [10.058, 3.198, 12.056], [1.966, 5.513, 5.993], [2.425, 3.456, 9.877], [10.245, 7.582, 7.625], [2.446, 9.871, 10.578], [2.305, 0.986, 10.879], [6.762, 8.245, 5.596], [7.498, 1.3, 8.244], [8.233, 9.006, 12.385], [8.402, 5.485, 7.759], [5.931, 9.983, 12.676], [0.429, 5.288, 8.331], [8.9, 8.956, 13.827], [3.124, 0.401, 7.017], [3.268, 7.054, 7.755], [1.091, 5.379, 15.74], [2.081, 3.704, 13.66], [4.434, 6.444, 9.929], [9.973, 4.476, 6.039], [5.392, 6.418, 11.222], [6.46, 5.192, 10.953], [5.882, 6.712, 7.584], [1.371, 8.668, 13.234], [6.214, 7.796, 11.2], [7.216, 10.079, 10.328], [1.796, 0.036, 7.887], [5.55, 1.588, 6.466], [4.544, 6.226, 8.342], [1.442, 9.238, 11.688], [3.195, 3.532, 8.434], [9.138, 6.486, 9.939], [1.559, 9.994, 16.159], [10.314, 8.327, 13.453], [8.696, 10.42, 14.548], [1.057, 1.199, 8.782], [6.973, 10.341, 8.793], [4.412, 6.795, 5.457], [4.245, 4.676, 7.959], [9.366, 8.758, 5.605], [4.045, 2.17, 8.542], [9.366, 8.646, 17.341], [7.913, 9.271, 6.185], [8.308, 4.665, 6.362], [7.144, 5.593, 5.558], [2.264, 9.379, 8.933], [3.235, 7.307, 16.013], [2.872, 6.86, 6.177], [5.365, 10.351, 8.435], [3.477, 3.433, 12.952], [7.734, 9.245, 7.834], [4.66, 6.0, 12.619], [6.051, 6.814, 5.972], [0.103, 2.529, 10.704], [7.751, 3.126, 6.336], [6.858, 9.2, 11.629], [6.353, 9.272, 17.546], [3.977, 9.718, 11.115], [2.286, 5.093, 14.583], [1.903, 3.441, 7.422], [0.426, 6.804, 15.553], [0.908, 4.65, 6.899], [0.822, 4.019, 12.721], [4.6, 0.293, 12.207], [0.64, 10.018, 6.916], [0.274, 8.526, 6.425], [4.538, 0.976, 7.584], [1.489, 2.108, 10.057], [1.712, 7.989, 5.787], [2.445, 7.504, 13.25], [9.021, 7.991, 19.809], [2.46, 5.706, 21.722], [10.495, 9.223, 19.194], [10.433, 2.21, 21.515], [8.891, 2.307, 15.908], [2.46, 9.206, 21.725], [5.982, 2.283, 18.962], [5.82, 5.67, 18.986], [3.97, 8.426, 18.374], [8.66, 4.345, 17.297], [1.395, 8.941, 17.443], [3.926, 9.205, 23.122], [6.59, 0.462, 22.02], [7.706, 2.213, 21.723], [5.178, 5.711, 21.538], [6.59, 7.46, 22.021], [1.299, 3.8, 19.888], [5.221, 0.459, 23.495], [10.02, 5.942, 17.766], [8.036, 3.962, 23.539], [0.085, 2.062, 19.363], [9.057, 3.188, 18.859], [1.143, 7.403, 19.627], [7.703, 9.212, 21.725], [3.694, 5.597, 18.853], [3.926, 2.204, 23.122], [9.183, 2.21, 23.103], [10.475, 7.46, 23.47], [8.035, 0.463, 23.538], [10.431, 5.709, 21.515], [3.925, 5.705, 23.12], [5.178, 9.21, 21.539], [1.977, 5.28, 17.119], [2.433, 7.152, 17.962], [2.778, 7.454, 23.538], [0.309, 0.546, 16.272], [2.778, 3.955, 23.538], [5.221, 7.456, 23.495], [1.346, 0.455, 22.003], [6.307, 0.473, 19.844], [7.002, 6.314, 14.432], [1.346, 3.955, 22.0], [1.132, 0.349, 19.878], [2.778, 0.455, 23.543], [6.109, 2.85, 15.74], [9.183, 5.709, 23.103], [2.629, 3.831, 18.435], [4.115, 2.57, 18.611], [10.476, 3.957, 23.471], [9.332, 0.422, 18.79], [10.473, 0.46, 23.471], [5.221, 3.959, 23.496], [6.266, 7.444, 19.893], [5.179, 2.212, 21.539], [8.243, 8.039, 15.028], [6.089, 4.53, 14.509], [5.521, 9.172, 19.391], [5.771, 6.529, 17.14], [2.461, 2.204, 21.724], [5.033, 8.126, 16.463], [1.345, 7.456, 22.0], [9.182, 9.21, 23.103], [9.527, 6.201, 19.669], [7.705, 5.71, 21.723], [9.701, 2.062, 13.123], [8.256, 5.771, 15.906], [8.036, 7.46, 23.537], [6.59, 3.961, 22.021], [10.431, 9.21, 21.515], [6.288, 3.952, 19.968], [7.861, 5.587, 18.808], [1.149, 2.585, 17.647], [4.261, 2.576, 15.613], [6.569, 1.394, 17.171], [6.838, 2.089, 14.003], [5.312, 7.528, 14.554], [1.6, 9.572, 14.583], [8.247, 5.649, 11.205], [7.955, 6.331, 12.81], [5.154, 1.688, 11.535], [3.744, 0.57, 13.518], [1.74, 2.421, 14.709], [8.507, 1.64, 14.223], [3.686, 6.732, 14.1], [6.575, 3.912, 17.435], [0.039, 4.143, 15.813], [5.561, 3.494, 12.457], [9.38, 7.144, 16.337], [3.0, 0.218, 16.293], [8.306, 10.461, 16.925], [8.78, 4.064, 11.679], [0.352, 2.342, 15.996], [3.235, 1.341, 14.961]]}, "structure_after_r2SCAN": {"cell_angstrom": [10.5, 10.5, 29.0], "elements": "O Si Si Si O O O Si O O O O O O O Si O O Si Si O O Si O O Si O O Si O Si O Si O Si O O O Si O O O O O Si Si O O O Si O O O O Si O O Si O O O O O Si O Si O Si Si Si O O O O Hf O O O Hf Hf O Hf O Hf Hf O O Hf O O O O Hf O O O O Hf Hf O O O Hf O O Hf O O O O Hf O Hf Hf O O Hf Hf Hf O O O O O O O O O Hf O O Hf Hf Hf Hf O O O O Hf O O O O O O O O O Al O O O O Al Al O O Ce Al O Ce O Al Al", "tags": "000101011001010100111011011100010111100000010000100101010111101011000101121212111112222212121112122222221121222112121211212212111121221211222111111111111111111111111", "positions_angstrom": [[7.743, 0.365, 5.791], [9.655, 6.299, 8.41], [7.18, 1.645, 6.666], [10.278, 3.173, 12.073], [1.966, 5.513, 5.993], [2.429, 3.445, 9.875], [10.245, 7.582, 7.625], [2.597, 9.884, 10.543], [2.336, 0.975, 10.883], [6.762, 8.245, 5.596], [7.498, 1.3, 8.244], [8.471, 8.856, 12.313], [8.402, 5.485, 7.759], [6.167, 9.867, 12.634], [0.429, 5.288, 8.331], [9.18, 8.814, 13.741], [3.124, 0.401, 7.017], [3.268, 7.054, 7.755], [1.534, 5.196, 15.583], [2.465, 3.552, 13.468], [4.531, 6.403, 9.932], [9.973, 4.476, 6.039], [5.588, 6.318, 11.14], [6.67, 5.111, 10.809], [5.882, 6.712, 7.584], [1.687, 8.436, 13.109], [6.39, 7.704, 11.127], [7.326, 10.027, 10.302], [1.796, 0.036, 7.887], [5.55, 1.588, 6.466], [4.544, 6.226, 8.342], [1.698, 9.102, 11.622], [3.195, 3.532, 8.434], [9.209, 6.492, 9.952], [2.056, 9.724, 15.986], [10.607, 8.223, 13.375], [9.004, 10.288, 14.458], [1.057, 1.199, 8.782], [6.973, 10.341, 8.793], [4.412, 6.795, 5.457], [4.245, 4.676, 7.959], [9.366, 8.758, 5.605], [4.045, 2.17, 8.542], [9.877, 8.464, 17.207], [7.913, 9.271, 6.185], [8.308, 4.665, 6.362], [7.144, 5.593, 5.558], [2.264, 9.379, 8.933], [3.692, 7.09, 15.803], [2.872, 6.86, 6.177], [5.365, 10.351, 8.435], [3.872, 3.299, 12.776], [7.734, 9.245, 7.834], [4.912, 5.794, 12.519], [6.051, 6.814, 5.972], [0.108, 2.487, 10.666], [7.751, 3.126, 6.336], [7.078, 9.078, 11.58], [6.799, 9.189, 17.265], [4.155, 9.834, 11.057], [2.712, 4.908, 14.407], [1.903, 3.441, 7.422], [0.885, 6.613, 15.288], [0.908, 4.65, 6.899], [1.17, 3.891, 12.586], [4.931, 0.298, 12.142], [0.64, 10.018, 6.916], [0.274, 8.526, 6.425], [4.538, 0.976, 7.584], [1.514, 2.085, 10.045], [1.712, 7.989, 5.787], [2.731, 7.248, 13.044], [9.79, 7.626, 19.656], [3.284, 5.446, 21.438], [11.154, 8.968, 19.004], [11.257, 1.95, 21.232], [9.418, 2.087, 15.899], [3.285, 8.946, 21.441], [6.565, 1.993, 18.971], [6.509, 5.455, 18.615], [4.542, 8.142, 18.173], [9.259, 4.102, 17.041], [1.934, 8.657, 17.249], [4.75, 8.945, 22.839], [7.415, 0.202, 21.737], [8.53, 1.953, 21.439], [6.002, 5.451, 21.254], [7.415, 7.2, 21.737], [2.166, 3.48, 19.576], [6.045, 0.199, 23.211], [10.657, 5.795, 17.502], [8.861, 3.702, 23.255], [0.816, 1.844, 19.113], [9.946, 3.28, 18.747], [1.896, 7.168, 19.441], [8.527, 8.951, 21.442], [4.41, 5.255, 18.432], [4.75, 1.944, 22.839], [10.007, 1.95, 22.819], [11.3, 7.2, 23.186], [8.859, 0.203, 23.254], [11.256, 5.449, 21.232], [4.749, 5.445, 22.836], [6.002, 8.95, 21.256], [2.487, 5.026, 16.902], [3.037, 6.822, 17.778], [3.602, 7.194, 23.255], [0.811, 0.286, 16.063], [3.602, 3.695, 23.254], [6.046, 7.196, 23.212], [2.171, 0.195, 21.72], [7.1, 0.142, 19.597], [7.282, 6.166, 14.567], [2.17, 3.695, 21.717], [1.866, 0.109, 19.602], [3.602, 0.195, 23.26], [6.329, 2.75, 15.745], [10.007, 5.449, 22.819], [3.354, 3.465, 17.988], [4.73, 2.194, 18.589], [11.301, 3.697, 23.188], [9.999, 0.248, 18.639], [11.298, 0.2, 23.187], [6.046, 3.699, 23.213], [6.948, 7.229, 19.572], [6.003, 1.952, 21.256], [8.601, 7.904, 14.984], [6.253, 4.404, 14.502], [6.109, 8.905, 19.155], [6.391, 6.51, 16.738], [3.285, 1.944, 21.441], [5.423, 8.106, 16.195], [2.17, 7.196, 21.717], [10.006, 8.949, 22.819], [10.204, 5.815, 19.421], [8.529, 5.45, 21.44], [9.984, 2.051, 13.169], [8.823, 5.558, 15.719], [8.86, 7.2, 23.254], [7.415, 3.701, 21.738], [11.256, 8.95, 21.232], [7.051, 3.747, 19.694], [8.498, 5.452, 18.489], [1.766, 2.288, 17.34], [4.396, 2.574, 15.912], [7.098, 1.318, 17.07], [7.163, 2.004, 14.083], [5.65, 7.454, 14.321], [2.103, 9.312, 14.421], [8.406, 5.616, 11.217], [7.989, 6.214, 12.815], [5.587, 1.646, 11.461], [4.224, 0.691, 13.512], [2.141, 2.246, 14.493], [8.824, 1.519, 14.249], [3.993, 6.559, 13.965], [7.112, 3.859, 17.183], [0.508, 3.927, 15.644], [5.961, 3.472, 12.383], [9.89, 6.967, 16.171], [3.512, -0.047, 16.131], [8.798, 10.261, 16.869], [9.0, 4.087, 11.81], [0.817, 2.098, 15.788], [3.608, 1.281, 14.979]]}, "run_times": ["melt and quench of 2 cells with the learned potential PET-MAD, 64 runs (165 atoms): 2,062 to 5,563 s each on 4 vCPUs (AMD EPYC, Intel Xeon).", "r²SCAN relaxation, 128 runs (165 atoms): 349 to 7,947 s each on 16 vCPUs (AMD EPYC, Intel Xeon).", "HSE06 single point, 4 runs (165 atoms): 695 to 924 s each on 16 vCPUs (AMD EPYC)."]}